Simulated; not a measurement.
{"formula": "Cs2GeSe4", "space_group": "C2/m", "property": "electric field gradients and quadrupole couplings", "method": {"name": "r²SCAN+rVV10", "program": "dft", "known_error": "In our tests on 74 crystals, 83 quadrupole couplings of various elements lay typically 10% from the measured ones, and within 25% four times in five, though small ones can be far off."}, "notes": ["The gradients are for atoms at rest. Vzz is the tensor's principal value of largest size. A coupling is the size of eQVzz/h, for the isotope's tabulated quadrupole moment Q (Stone, IAEA, INDC(NDS)-0833, 2021). A site's number counts its element's sites in the structure's order.", "The remaining notes are on the crystal's structure and ground state.", "The gap in r²SCAN+rVV10 is typically 20 to 30% too narrow, by our tests."], "caution": "Some of these results are doubtful; see the notes after them.", "values": {"sites": {"Cs1": {"Vzz_1e21_V_per_m2": 2.88, "asymmetry": 0.26, "Vzz_axis": "along a", "isotope": "133Cs", "quadrupole_coupling_size_MHz": 0.239, "highest_NQR_line_MHz": 0.051}, "Cs2": {"Vzz_1e21_V_per_m2": 2.07, "asymmetry": 0.84, "Vzz_axis": "at 48° to its shortest bond (to Se)", "isotope": "133Cs", "quadrupole_coupling_size_MHz": 0.172, "highest_NQR_line_MHz": 0.034}, "Ge": {"Vzz_1e21_V_per_m2": -8.4, "asymmetry": 0.31, "isotope": "73Ge", "quadrupole_coupling_size_MHz": 39.8, "highest_NQR_line_MHz": 6.58}, "Se1": {"Vzz_1e21_V_per_m2": 36.9, "asymmetry": 0.1}, "Se2": {"Vzz_1e21_V_per_m2": 41.3, "asymmetry": 0.01}, "Se3": {"Vzz_1e21_V_per_m2": -48.7, "asymmetry": 0.99}}}, "structure": {"cell": {"a": 15.293, "b": 7.615, "c": 10.082, "beta": 121.8}, "sites": [["Cs", "4i", 0.0897, 0, 0.3555], ["Cs", "4i", 0.3407, 0, 0.2157], ["Ge", "4i", 0.3415, 0, 0.7966], ["Se", "4i", 0.182, 0, 0.7689], ["Se", "4i", 0.3736, 0, 0.5995], ["Se", "8j", 0.0863, 0.2489, 0.0319]], "relaxed_in": "r²SCAN+rVV10", "starting_structure": "a calculated one from the Materials Project"}, "ground_state": {"method": "r²SCAN+rVV10", "program": "dft", "energy_above_hull_meV_per_atom": 0, "magnetic_order": "none"}, "notes_on_the_results": {"notes": ["Where the asymmetry is near 1, Vzz's sign and axis say little.", "The remaining notes are on the crystal's structure and ground state.", "Learned potentials relaxed some other structures of this formula and put them higher, and DFT didn't calculate them, so one may still be lower."]}, "run_times": {"this_property": ["r²SCAN+rVV10 single point with electric field gradients (14 atoms, 96 k-points): 16 s on 16 vCPUs (AMD EPYC)."]}}